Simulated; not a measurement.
{"formula": "SrPd2Sn2", "space_group": "P4/nmm", "property": "relaxed structure and formation energy", "method": {"name": "r²SCAN", "program": "dft", "known_error": "On alloys and other crystals with few anions or none in our tests, it missed measured formation enthalpies by 0.05 eV per atom and volumes by 1.5% on average. Its competing phases and elements may have used any of our builds. Put on one zero, their energies agreed within 0.13 meV per atom in nine of ten, but about one magnetic run in fifty ended in another state."}, "notes": ["A learned potential took the relaxation's first steps, and DFT finished it. No distortion of lower symmetry was looked for, except any that an order of spins or orbitals brings, so the crystal may be unstable against one.", "The values with spin–orbit coupling rest on a further run, with no atom moved. All the others leave it out.", "The hull is built from a list of measured and predicted phases of these elements, in the same method. Most of those were relaxed by a learned potential and then loosely by DFT, which in a few left the potential's cell as it was.", "In our tests the cohesive energies of 22 transition metals missed by 0.4 eV per atom on average, and a compound carries its elements' errors in proportion.", "The states at the Fermi level are averaged over about 0.1 eV.", "A label such as Pd1 counts that element's sites, in the structure's order.", "The formation energy is relative to fcc Sr (ferromagnetic in r²SCAN, unlike the real metal; the moments lower that metal by about 8 meV per Sr atom), fcc Pd (ferromagnetic in r²SCAN, unlike the real metal; the moments lower that metal by about 10 meV per Pd atom) and grey Sn.", "r²SCAN puts grey tin, the reference for Sn, about 0.1 eV per atom too far below white tin, the metal (against the real difference in Mehl et al., arXiv:2010.07168). So a metal's formation energy can be about 0.1 eV too high for each Sn atom, as our fit to measured intermetallics also finds, with a wide scatter. That changes its energy above the hull only where elemental Sn is a competing phase."], "structure": {"origin_choice": 2, "cell": {"a": 4.627, "c": 10.861}, "sites": [["Sr", "2c", 0.25, 0.25, 0.2454], ["Pd", "2a", 0.75, 0.25, 0], ["Pd", "2c", 0.25, 0.25, 0.6317], ["Sn", "2b", 0.75, 0.25, 0.5], ["Sn", "2c", 0.25, 0.25, 0.8782]], "relaxed_in": "r²SCAN", "before_relaxation": {"source": "a calculated one from the Open Quantum Materials Database", "space_group": "P4/nmm", "origin_choice": 2, "cell": {"a": 4.644, "c": 10.966}, "sites": [["Sr", "2c", 0.25, 0.25, 0.2455], ["Pd", "2a", 0.75, 0.25, 0], ["Pd", "2c", 0.25, 0.25, 0.6336], ["Sn", "2b", 0.75, 0.25, 0.5], ["Sn", "2c", 0.25, 0.25, 0.8779]]}}, "values": {"formation_energy_eV_per_atom": -0.747, "energy_above_hull_meV_per_atom": 0, "cohesive_energy_eV_per_atom": 4.05, "band_gap_eV": 0.0, "states_at_fermi_level_per_eV_per_atom": 0.46, "unenhanced_sommerfeld_coefficient_mJ_per_K2_per_mol_of_atoms": 1.09, "density_g_per_cm3": 7.68, "volume_Å3_per_atom": 23.26, "magnetic_order": "none", "formation_energy_with_spin_orbit_eV_per_atom": -0.742, "band_gap_with_spin_orbit_eV": 0.0, "states_at_fermi_level_with_spin_orbit_per_eV_per_atom": 0.47, "dimensions_of_bonding": 3, "is_polar": false, "nearest_neighbours_Å": {"Pd–Sn": 2.66, "Sr–Pd": 3.53}, "neighbours": {"Sr": "8 Pd at 3.53 Å and 8 Sn (4 at 3.54 and 4 at 3.61 Å) [1 more Sn at 3.99 Å]", "Pd1": "4 Sn at 2.66 Å, 4 Pd at 3.27 Å and 4 Sr at 3.53 Å", "Pd2": "5 Sn (1 at 2.68 and 4 at 2.72 Å) and 4 Sr at 3.53 Å", "Sn1": "4 Pd at 2.72 Å, 4 Sn at 3.27 Å and 4 Sr at 3.61 Å [distorted cuboctahedron]", "Sn2": "5 Pd (4 at 2.66 and 1 at 2.68 Å) and 4 Sr at 3.54 Å [1 more Sr at 3.99 Å]"}, "lowest_mixture_of_other_formulas": [{"formula": "Sr2Pd3Sn5", "space_group": "Ibam", "share_of_atoms": 0.5, "formation_energy_eV_per_atom": -0.682, "structure_is_from": "OQMD"}, {"formula": "SrPd4Sn2", "space_group": "I4/mcm", "share_of_atoms": 0.35, "formation_energy_eV_per_atom": -0.678, "structure_is_by_analogy": true}, {"formula": "SrPdSn", "space_group": "P2_1/c", "share_of_atoms": 0.15, "formation_energy_eV_per_atom": -0.808, "structure_is_from": "Alexandria"}], "energy_above_that_mixture_meV_per_atom": -47}, "notes_on_the_results": {"notes": ["Another structure of this formula, one from OQMD in space group P2_1/m, is level with the crystal, and has nearly the same volume.", "No lower state came from starting with parallel spins."]}, "run_times": {"relaxation_and_ground_state": ["The learned potential PET-MAD, first guess at the structure, which DFT may not use (10 atoms): 11 s on 4 vCPUs (AMD EPYC).", "r²SCAN single point, 5 runs (10 atoms): from 10 s (128 k-points, light settings) to 20 s (384 k-points) on 4 vCPUs (AMD EPYC), summing to 70 s.", "r²SCAN relaxation (10 atoms, 192 k-points, 6 steps): 13 s on 16 vCPUs (AMD EPYC).", "r²SCAN single point with band energies (10 atoms, 196 k-points, bands at 111 k-points): 16 s on 16 vCPUs (AMD EPYC).", "r²SCAN single point with density of states (10 atoms, 147 k-points, 1,176-point k-mesh for the density of states): 9 s on 16 vCPUs (AMD EPYC).", "r²SCAN+SOC single point with density of states (10 atoms, 147 k-points, 1,176-point k-mesh for the density of states): 31 s on 16 vCPUs (AMD EPYC).", "Together these used 24 vCPU-minutes."]}}